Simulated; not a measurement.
{"formula": "PbMgCr2O8", "space_group": "P-3m1", "property": "band gap", "method": {"name": "HSE06, without phonons or spin–orbit coupling, but for the values that name the coupling", "program": "dft", "known_error": "We have no test on chromates, and in our tests on 35 oxides of other early transition metals with wide gaps, HSE06 lay 1.0 eV above the measured edge of absorption on average."}, "notes": ["The chromate ion also absorbs light below this gap, by an excitation within the ion, so the gap is no edge of absorption.", "The change that spin–orbit coupling makes to the gap is from HSE06 made self-consistent with it."], "structure": {"cell": {"a": 5.457, "c": 6.786}, "sites": [["Pb", "1a", 0, 0, 0], ["Mg", "1b", 0, 0, 0.5], ["Cr", "2d", "1/3", "2/3", 0.2308], ["O", "2d", "1/3", "2/3", 0.9932], ["O", "6i", 0.1676, 0.8324, 0.3063]], "relaxed_in": "r²SCAN", "starting_structure": "a calculated one from the Alexandria database"}, "values": {"band_gap_eV": 3.63, "gap_type": "indirect, but nearly direct", "valence_top_at": "H", "conduction_bottom_at": "A", "least_direct_gap_eV": 3.64, "least_direct_gap_at": "A", "band_gap_with_spin_orbit_eV": 3.43, "least_direct_gap_with_spin_orbit_eV": 3.46}, "ground_state": {"method": "r²SCAN", "program": "dft", "energy_above_hull_meV_per_atom": 24, "band_gap_eV": 2.57, "band_gap_with_spin_orbit_eV": 2.42, "magnetic_order": "none"}, "run_times": {"this_property": ["HSE06 single point, 2 runs (12 atoms): 6 s (18 k-points) and 12 s (72 k-points) on 16 vCPUs.", "HSE06 single point with band energies (12 atoms, 72 k-points, bands at 1 k-point): 28 s on 16 vCPUs (Intel Xeon).", "HSE06+SOC single point (12 atoms, 18 k-points): 33 s on 16 vCPUs (Intel Xeon).", "Together these used 21 vCPU-minutes."]}}